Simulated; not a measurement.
{"stack_from_the_bottom_up": "Mo(001) | about 7.5 F atoms per nm² | Mo(001)", "subject": "The electrical resistance and the adhesion of a join that holds foreign atoms, such as an etch, a precursor or the air leaves, as at the floor of a via in a chip's wiring.", "series": ["Conductors on both sides of about 7.5 F atoms per nm² (what changes is the conductor)", "About 7.5 foreign atoms per nm² between two crystals of Mo(001) (what changes is their element)"], "method": {"structure": "Plane-wave PAW r²SCAN in our DFT code, at 0 K, with a smooth cutoff centred on 570 eV and no spin–orbit coupling. The slab has 86 atoms and 60 Å², with vacuum beyond it and a dipole correction. Its crystals share one plane lattice, at which each bulk was relaxed along the normal. Each lead's outer planes keep that bulk's spacing, and the upper ones move as one block. The rest was relaxed with 12 k-points in the plane and 0.2 eV of Gaussian smearing, with spin. The candidate forms were ranked without spin, and only the lowest few were tried with it.", "search": "The learned potentials PET-MAD-XS and PET-MAD proposed forms, in 1,350 relaxations and short anneals. Those varied each crystal's translation and twin, the foreign atoms' places, and the number of each lead's atoms at its face (by whole formula units), which come from or go to its bulk. 3 of 4 independent searches ended within 0.01 J/m² of PET-MAD's lowest. r²SCAN relaxed 14 forms, and the lowest that kept both leads' crystals whole is given. The faces, their orientation and the repeat were chosen, and the foreign atoms were kept at the join and from forming a gas's molecules, so their loss wasn't tried.", "resistance": "Landauer transmission at zero bias between two semi-infinite perfect crystals, from plane-wave PAW DFT in our DFT code, in r²SCAN, PBEsol and LAK (the meta-GGA of Lebeda, Aschebrock and Kümmel), all on one structure. The junction's potential comes from a slab of 170 atoms, with about 15 Å or more of each crystal, k-points that span 38 Å or more, a Gaussian smearing of 0.1 eV and no search for lower electronic states. Each crystal's potential comes from a bulk run of its own. The plane waves fade out smoothly around 570 eV in r²SCAN, 510 eV in PBEsol and 570 eV in LAK. The conductance per area, G, is averaged over the electrons' energies at 300 K, with the atoms at rest, and is summed over 86 inequivalent k-points in r²SCAN, on a fixed mesh of 14×12. With G₁ and G₂ the perfect crystals' ballistic conductances, the specific resistance is 1/G − (1/G₁ + 1/G₂)/2, a formula that takes the arriving electrons' directions to be randomised. 1 fΩ m² is 10⁻¹⁵ Ω m².", "adhesion": "The work of separation is the least that was found for a cut at the join, with the foreign atoms free to take any place on either face, so a fast crack may need more. The leads' atoms only relax after each such move, though that can rebuild a face. None comes from or goes to the bulk on parting, so the faces keep any vacancies of the join. The potentials relaxed 1,185 partings, and r²SCAN their best 6. Those came from two independent searches, whose works agreed within 0.01 J/m². They tried other places for the foreign atoms only in cuts that ran among them or within about a plane of the nearest, though then from any depth, and only relaxed the other cuts. Each half keeps the stack's plane lattice, and was shaken and relaxed by r²SCAN, with no other search for reconstructions. The energies are single points with 30 k-points and 0.15 eV of smearing, extrapolated to none, each with a search for lower electronic states, which tries other magnetic orders in r²SCAN only. PBEsol and RPBE use r²SCAN's structures, scaled evenly to their own mean volume of the two leads."}, "checks_and_errors": {"resistance": "This method missed its lab check. On sharp joins of 27 pairs of elemental metals, the main method differed from the resistances measured in cold, mostly sputtered multilayers by a factor of 1.8 on average, with 16 too high, and several off by over threefold. A magnet counted by a quarter of the sum of its two spins' resistances. Without the 4 pairs that mix most in those samples the mean factor was 1.6. Where two pairs' measurements differ by over 75%, it ordered them rightly 83% of the time. Through a layer of h-BN it was many orders of magnitude under the one measurement, whose transferred sheet may not have been in clean contact. We found no usable measurement for a conducting liner, a residue or a compound's join. As a second code, SIESTA with TBtrans repeated 88 of our smaller junctions in PBEsol, on the same structures and by the same formula. Of those, 53 had a liner or residue, and 81 were drawn at random. It gave no result on 2 more. It hadn't finished 2 more. Our DFT code's whole resistance differed from SIESTA's by a median 1.9%, and by at most 17%.", "adhesion": "Works of adhesion missed our lab check, on 12 similar pairs, nearly all with Cu. Clean cells at 0 K differed from the measurements, most of which were made hot, by 99% of their size on average (10 too high).", "our_tests_of_these_stacks": "In 12 stacks, longer leads with refined k-points moved the resistance by under 4%, but by 9% through graphene. In eight, denser k-points moved the work by under 1%. The structure is far less sure. Nearly tied forms have differed twofold in resistance. In ten such joins a repeat of 1.6 to 2 times the area, with nearly the same amount, changed the resistance by a median 11% and by up to 33%. It changed the work by a median 11% and by up to 43%, except that the weakest join's doubled. Those changes include any misses of the searches. In 12 drawn at random, a search of twice the effort from another seed ended over 0.01 J/m² lower twice and higher twice, by up to 0.09 J/m² (about 4% of a typical work). ", "limits": "A join with foreign atoms is in the lowest form that was found with the conductors' faces free to rearrange, and not as a process would leave it. Leads of one conductor are aligned or twinned, so their clean join has no ordinary grain boundary and little or no resistance, whereas two conductors' has its own. The repeat is too small for wide islands. Semilocal functionals can make an oxide or a halide conduct too well."}, "layers_in_r²SCAN": {"lower Mo": {"crystal": "bcc", "surface_cells": 6, "principal_strains_in_the_plane_percent": [0.0, 0.0], "strain_along_the_normal_percent": 0.0}, "F": {"atoms": {"F": 4}, "atoms_per_nm2": 6.7, "range_of_their_heights_A": 0.01}, "upper Mo": {"crystal": "bcc", "surface_cells": 6, "principal_strains_in_the_plane_percent": [0.0, 0.0], "strain_along_the_normal_percent": 0.0, "least_angle_between_its_closest_rows_and_those_of_the_crystal_below_deg": 0}, "the_conductor's_atoms_at_the_join_beyond_two_perfect_faces": -2}, "resistance": {"by_method": {"r²SCAN": {"specific_resistance_fOhm_m2": 1.19, "conductance_per_fOhm_m2": 0.5019, "perfect_crystal's_ballistic_conductance_per_fOhm_m2": 1.24, "percent_of_channels_reflected": 59.6, "change_in_the_resistance_on_every_other_k_point_percent": -3.6}, "PBEsol": {"specific_resistance_fOhm_m2": 1.11, "conductance_per_fOhm_m2": 0.5277, "perfect_crystal's_ballistic_conductance_per_fOhm_m2": 1.27, "percent_of_channels_reflected": 58.6, "change_in_the_resistance_on_every_other_k_point_percent": -3.4}, "LAK": {"specific_resistance_fOhm_m2": 1.29, "conductance_per_fOhm_m2": 0.4729, "perfect_crystal's_ballistic_conductance_per_fOhm_m2": 1.21, "percent_of_channels_reflected": 60.8, "change_in_the_resistance_on_every_other_k_point_percent": -3.1}}, "range_across_methods_as_percent_of_their_mean": 14.8, "what_it_adds_to_a_via_of_10_by_10_nm_in_r²SCAN_ohm": 11.9}, "adhesion": {"the weakest cut": {"work_of_separation_J_m2": {"r²SCAN": 3.11, "PBEsol": 3.2, "RPBE": 2.23}, "F_atoms_on_each_half": {"lower": 2, "upper": 2}, "outer_layers_of_each_relaxed_half_ending_at_its_face": {"lower": "6 Mo / 6 Mo / 2 F", "upper": "6 Mo / 4 Mo / 2 F"}, "work_functions_of_the_parted_faces_in_r²SCAN_eV": {"lower half": 4.41, "upper half": 4.53}}}, "other_low_forms": [{"r²SCAN_energy_over_the_given_form_J_m2": 0.021, "r²SCAN_specific_resistance_fOhm_m2": 0.599}, {"r²SCAN_energy_over_the_given_form_J_m2": 0.031, "r²SCAN_specific_resistance_fOhm_m2": 1.01}], "with_copper_for_comparison": {"Cu(111) | about 7.5 F atoms per nm² | Cu(111)": {"specific_resistance_fOhm_m2": {"r²SCAN": 1.11, "PBEsol": 1.05, "LAK": 1.14}, "work_of_separation_J_m2": {"r²SCAN": 1.47, "PBEsol": 1.47, "RPBE": 0.62}, "notes": ["On parting, 1 Cu of the leads moved by over 1 Å (up to 2.7), and the work includes whatever that rebuilding gains."]}}, "bonds_and_charges_in_r²SCAN": {"F": {"its_atoms": {"F": {"atoms": 4, "mean_bader_charge_e": -0.76, "mean_hirshfeld_moment_muB": 0.01}}, "their_neighbours": {"F-F": {"shortest_A": 2.38}, "F-Mo": {"shortest_A": 2.08, "within_2.42_A": {"for_each_atom": 3.0, "mean_A": 2.16}}}, "the_leads'_atoms_that_it_touches_beyond_that_range": {"Mo": {"atoms": 10, "mean_bader_charge_e": 0.2, "mean_hirshfeld_moment_muB": 0.04}}}, "the leads' deeper relaxed planes": {"lower Mo": {"Mo": {"atoms": 15, "mean_bader_charge_e": 0.04, "mean_hirshfeld_moment_muB": 0.03}}, "upper Mo": {"Mo": {"atoms": 18, "mean_bader_charge_e": 0.02, "mean_hirshfeld_moment_muB": -0.01}}}, "net_bader_charge_e_per_nm2": {"F": -5.1}}, "notes": ["From the bottom up, the repeat's layers of atoms around the F are 6 Mo / 6 Mo / 4 F + 4 Mo / 6 Mo / 6 Mo, with 1.5, 1.8, 1.7 and 1.5 Å between their mean heights. The plane there that the fewest bonds between the leads' atoms cross has 53% as many as in the lower crystal, counting a bond as fading from 2.81 to 3.14 Å.", "In r²SCAN the program warned that its search may have missed a lower electronic state of the stack.", "r²SCAN found moments of up to 1.1 μB in the stack, 0.9 μB in the lower half and 1.0 μB in the upper half, counting the slab's far faces. The other methods' single points lost them, so those moments may be an artefact of r²SCAN."], "structure": {"about": "The relaxed slab. Its first 18 atoms and its next 18 are perfect crystal, which the lower and the upper lead continue.", "cell_A": [[7.0454, 0.0, 0.0], [2.8182, 8.4545, 0.0], [0.0, 0.0, 34.0]], "atoms_A": [["Mo", 3.523, 3.523, 9.651], ["Mo", 6.341, 4.932, 9.651], ["Mo", 2.114, 6.341, 9.651], ["Mo", 4.932, 7.75, 9.651], ["Mo", 4.932, 0.705, 9.651], ["Mo", 0.705, 2.114, 9.651], ["Mo", 1.409, 4.227, 8.075], ["Mo", 4.227, 5.636, 8.075], ["Mo", 7.045, 7.045, 8.075], ["Mo", 0.0, 0.0, 8.075], ["Mo", 2.818, 1.409, 8.075], ["Mo", 5.636, 2.818, 8.075], ["Mo", 6.341, 4.932, 6.5], ["Mo", 2.114, 6.341, 6.5], ["Mo", 4.932, 7.75, 6.5], ["Mo", 4.932, 0.705, 6.5], ["Mo", 0.705, 2.114, 6.5], ["Mo", 3.523, 3.523, 6.5], ["Mo", 8.446, 4.226, 24.081], ["Mo", 5.628, 2.817, 24.081], ["Mo", 2.809, 1.408, 24.081], ["Mo", 7.037, -0.001, 24.081], ["Mo", 7.037, 7.044, 24.081], ["Mo", 4.218, 5.635, 24.081], ["Mo", 6.332, 4.93, 25.656], ["Mo", 3.514, 3.521, 25.656], ["Mo", 7.741, 2.112, 25.656], ["Mo", 4.923, 0.703, 25.656], ["Mo", 4.923, 7.749, 25.656], ["Mo", 9.15, 6.339, 25.656], ["Mo", 4.218, 5.635, 27.231], ["Mo", 8.446, 4.226, 27.231], ["Mo", 5.628, 2.817, 27.231], ["Mo", 2.809, 1.408, 27.231], ["Mo", 7.037, -0.001, 27.231], ["Mo", 7.037, 7.044, 27.231], ["Mo", 6.992, 7.006, 17.701], ["Mo", 3.419, 3.684, 16.086], ["Mo", 6.378, 4.85, 16.072], ["Mo", 9.114, 6.422, 16.073], ["Mo", 5.028, 7.587, 16.085], ["Mo", 2.817, 1.409, 14.232], ["Mo", 5.697, 2.842, 14.155], ["Mo", 1.457, 4.272, 14.438], ["Mo", 4.225, 5.636, 14.48], ["Mo", 6.992, 7.0, 14.439], ["Mo", 9.799, 8.431, 14.156], ["Mo", 0.709, 2.134, 12.767], ["Mo", 3.532, 3.507, 12.825], ["Mo", 6.333, 4.931, 12.857], ["Mo", 2.119, 6.342, 12.857], ["Mo", 4.92, 7.766, 12.825], ["Mo", 4.925, 0.683, 12.767], ["Mo", 5.617, 2.823, 11.158], ["Mo", 1.403, 4.222, 11.22], ["Mo", 4.227, 5.636, 11.243], ["Mo", 7.05, 7.05, 11.22], ["Mo", 0.018, -0.005, 11.158], ["Mo", 2.818, 1.409, 11.19], ["Mo", 2.812, 1.408, 17.897], ["Mo", 9.799, 8.423, 17.982], ["Mo", 4.222, 5.636, 17.648], ["Mo", 1.452, 4.265, 17.701], ["Mo", 5.689, 2.847, 17.982], ["Mo", 7.748, 2.137, 19.38], ["Mo", 4.92, 0.679, 19.38], ["Mo", 4.914, 7.764, 19.333], ["Mo", 2.114, 6.338, 19.294], ["Mo", 6.328, 4.932, 19.294], ["Mo", 3.527, 3.507, 19.333], ["Mo", 5.613, 2.819, 20.977], ["Mo", 2.811, 1.408, 20.943], ["Mo", 0.009, -0.003, 20.977], ["Mo", 7.041, 7.049, 20.917], ["Mo", 4.22, 5.635, 20.887], ["Mo", 8.444, 4.221, 20.917], ["Mo", 3.519, 3.532, 22.502], ["Mo", 0.703, 2.112, 22.51], ["Mo", 4.917, 0.703, 22.51], ["Mo", 4.92, 7.738, 22.502], ["Mo", 9.147, 6.339, 22.494], ["Mo", 6.337, 4.931, 22.494], ["F", 6.2, 0.224, 16.067], ["F", 4.042, 1.684, 16.063], ["F", 1.586, 1.132, 16.061], ["F", 6.474, 2.593, 16.068]]}, "run_times": ["r²SCAN relaxation of a bulk crystal, in our DFT code (1 atoms): 9 s on 16 vCPUs (AMD EPYC).", "r²SCAN relaxation of the bulk crystals on their common plane lattice, in our DFT code (1 atoms): 12 s on 16 vCPUs (Intel Xeon).", "search for the stack's forms with the learned potentials PET-MAD-XS and PET-MAD, 4 runs (86 to 87 atoms): 1,772 to 2,506 s each on 16 vCPUs (AMD EPYC).", "r²SCAN relaxation of the stack, in our DFT code, 17 runs (85 to 90 atoms): 194 to 2,235 s each on 16 vCPUs (AMD EPYC, Intel Xeon).", "r²SCAN single point of a strained bulk crystal, in our DFT code (1 atoms): 36 s on 16 vCPUs (Intel Xeon).", "r²SCAN single point, in our DFT code, in which at least one calculation stopped for want of memory, 3 runs: 492 to 990 s each on 16 vCPUs (AMD EPYC, Intel Xeon).", "r²SCAN single point, in our DFT code, 3 runs (86 atoms): 5,451 to 9,556 s each on 32 vCPUs (AMD EPYC, Intel Xeon).", "r²SCAN single point, in our DFT code, 3 runs (86 atoms): 349 to 508 s each on one H100.", "search for the weakest cut with the learned potentials PET-MAD-XS and PET-MAD, 2 runs (86 atoms): 267 to 280 s each on 16 vCPUs (AMD EPYC, Intel Xeon).", "r²SCAN relaxation of one of the parted halves, in our DFT code, 13 runs (37 to 49 atoms): 99 to 579 s each on 16 vCPUs (AMD EPYC, AMD EPYC 9755, Intel Xeon).", "r²SCAN single point, in our DFT code, 3 runs (38 to 48 atoms): 1,701 to 12,400 s each on 16 vCPUs (AMD EPYC, Intel Xeon).", "PBEsol relaxation of a bulk crystal, in our DFT code (1 atoms): 14 s on 16 vCPUs (AMD EPYC).", "PBEsol single point, in our DFT code, 2 runs (38 to 48 atoms): 411 to 743 s each on 16 vCPUs (Intel Xeon).", "RPBE relaxation of a bulk crystal, in our DFT code (1 atoms): 12 s on 16 vCPUs (AMD EPYC).", "RPBE single point, in our DFT code, 2 runs (38 to 48 atoms): 244 to 791 s each on 16 vCPUs (AMD EPYC, Intel Xeon).", "PBEsol single point, in our DFT code (86 atoms): 27 s on one H100.", "RPBE single point, in our DFT code (86 atoms): 29 s on one H100.", "r²SCAN transmission in our DFT code, 3 runs (170 atoms): 84 to 138 s each on one H100.", "PBEsol transmission in our DFT code (170 atoms): 75 s on one H100.", "LAK transmission in our DFT code (170 atoms): 85 s on one H100."]}